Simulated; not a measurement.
{"material": "amorphous SiO₂/largely crystalline HfO₂ with an oxide layer of 75% Ho and 25% Ce", "family": "dipole layers between amorphous silica and largely crystalline hafnia", "design": {"dopant": "Ho", "codopant": "Ce", "share": 25}, "added_cations_1e14_per_cm2": {"Ce": 1.81, "Ho": 5.44}, "method": "Learned potentials made this structure. NEP89 quenched the two films, and PET-MAD relaxed them, and then, with every mass set to 25 u, melted the middle of the stack at 5000 K, held it at 3200 K for 4.5 ps, cooled it to 1400 K in 9 ps and then to 100 K, and relaxed it. r²SCAN in our DFT code at 500 eV (PAW, Γ point, dipole correction) then relaxed it for up to 12 steps, towards 0.12 eV/Å. Atoms tagged 0 stayed where the potentials put them, and those tagged 2 moved as one body. The undoped stacks' and crystalline oxides' values were calculated beforehand in our DFT code, with the same PAW files. A threshold shift is the vacuum step of a blank, which is the same stack with a layer of HfO₂, less this stack's. The learned potential is poor for open 4f shells, so it melted Y in place of Ho, and only the DFT relaxation tells the two apart. There Ho is trivalent, with its 4f electrons held in the core, so their levels are left out of the gap.", "check_against_measurements": "This method missed its check: for six elements, differences between mean shifts were 0.32 V off, where 0.25 was allowed and predicting no change gives 0.44. That supports a large change's direction, and not its size. The other quantities are unchecked. No measured shift was compared for Ce. No measured shift was compared for Ho.", "limits": "There is no silicon channel, gate metal or fixed charge, and the layer was put at the interface by hand. The potentials have no explicit long-range electrostatics. PET-MAD's energies favour large dipoles more than r²SCAN's do, so it probably exaggerates differences between layers. The slab's free faces can set its gap. The melt's height is fixed by an assumed volume for each oxide, which the added thickness mostly repeats.", "note": "This is one small glass. Its step scatters from glass to glass by 0.6 to 1.2 V, depending on the layer, so only the mean of many is a prediction. A state's shares are as our DFT code divides it among the atoms, and another division would give other shares.", "caution": "Some of these results are doubtful; see the notes after them.", "zero_of_the_shifts": "The blank only adds HfO₂ to HfO₂, which should shift nothing, yet its vacuum step lies 0.26 ± 0.05 V from that of the stack with no layer, for an unknown cause. So the zero of these shifts is unsure by about that much, and those from the blank were mostly more negative than the measured ones.", "threshold_shift_of_all_cells_V": {"mean": -0.411, "standard_error": 0.067, "cells": 126, "mean_from_the_stack_with_no_layer": -0.133}, "r2SCAN": {"vacuum_step_hafnia_less_silica_eV": -0.595, "slab_gap_eV": 1.985, "highest_filled_state_shares": {"O": 0.94, "Si": 0.0, "Hf": 0.04, "Ho": 0.01, "Ce": 0.01}, "lowest_empty_state_shares": {"O": 0.05, "Si": 0.0, "Hf": 0.0, "Ho": 0.0, "Ce": 0.95}, "threshold_shift_V": -0.801, "largest_force_left_eV_per_angstrom": 1.085, "dopants": {"Ce": {"effective_coordination_number": 6.14, "oxygen_bond_angstrom": 2.264, "share_of_its_oxygens_on_Si": 0.08, "share_of_its_oxygens_on_Hf": 0.92}, "Ho": {"effective_coordination_number": 5.49, "oxygen_bond_angstrom": 2.248, "share_of_its_oxygens_on_Si": 0.45, "share_of_its_oxygens_on_Hf": 0.72}}, "Si_O_Si_bridges": 43, "oxygens_on_one_Si": 11, "O_O_bonds": 0}, "structure_from_the_learned_potentials": {"cell_angstrom": [10.5, 10.5, 29.0], "elements": "O O Si O Si O O O O O Si Si O O O O O O O Si O O Si O O O O O Si O O O O Si O Si O Si O O Si O O O Si O O O Si O Si Si Si Si Si O O O O O O O O O Si Si Si Si O Si O Si O O O Hf O O O O O O O Hf Hf O O O O O Hf Hf O O O O O O Hf Hf O O Hf O Hf O O Hf Hf O Hf Hf O O Hf O Hf O O Hf O O O O O O Hf O Hf O O Hf O O O Hf O Hf Hf O O Hf Hf O O O Ho O Ho Ho O O Ho O Ho Ho O O Ce O O O O Ce O", "tags": "111011001000011111000100110010101011101010011011010000000011000001111111212212121112222111212211112111111221122112221222212122221122111211222112111111111111111111111", "positions_angstrom": [[3.599, 3.902, 11.03], [10.371, 4.159, 9.432], [1.126, 0.862, 9.008], [2.556, 7.418, 8.581], [7.122, 1.524, 11.96], [4.265, 8.934, 15.941], [2.048, 0.667, 7.754], [3.734, 3.728, 5.82], [10.179, 1.284, 8.431], [0.396, 8.59, 7.536], [4.088, 7.032, 8.23], [5.14, 9.681, 6.701], [4.251, 5.845, 7.143], [6.786, 3.132, 12.281], [0.412, 0.361, 13.278], [9.069, 4.162, 11.718], [0.503, 7.298, 10.038], [2.613, 6.388, 11.446], [7.866, 5.01, 7.431], [4.957, 4.532, 6.504], [5.914, 10.472, 7.903], [8.409, 10.272, 9.174], [1.022, 4.642, 8.394], [4.654, 8.32, 7.44], [7.388, 1.553, 10.387], [6.258, 9.095, 10.183], [7.579, 8.41, 7.732], [7.849, 2.363, 8.17], [8.287, 9.311, 16.376], [9.134, 9.117, 5.659], [1.098, 3.478, 11.754], [1.551, 3.405, 7.482], [7.139, 4.291, 9.817], [1.189, 8.236, 8.884], [5.98, 0.392, 12.211], [1.141, 7.071, 11.567], [4.159, 6.184, 16.017], [7.139, 3.821, 8.25], [2.001, 6.153, 18.142], [9.204, 5.132, 5.288], [2.498, 2.674, 11.358], [6.347, 9.361, 5.626], [3.873, 10.435, 6.028], [2.288, 5.056, 9.23], [5.629, 9.355, 11.739], [7.524, 7.031, 5.545], [4.095, 9.181, 12.121], [1.965, 1.81, 10.033], [2.306, 0.413, 6.17], [1.067, 9.784, 9.661], [7.704, 5.474, 5.882], [7.001, 9.549, 8.726], [0.225, 5.644, 5.676], [2.143, 3.384, 5.94], [7.676, 8.526, 6.106], [5.615, 3.677, 7.721], [6.231, 4.824, 5.476], [2.024, 1.841, 5.437], [4.528, 6.278, 9.647], [9.757, 1.865, 10.644], [0.423, 7.21, 5.22], [0.58, 5.734, 7.269], [1.295, 9.807, 5.504], [1.266, 4.502, 5.111], [0.193, 8.676, 5.944], [3.334, 5.388, 10.394], [10.244, 3.421, 10.891], [8.678, 1.438, 9.266], [0.283, 6.272, 12.675], [7.732, 7.221, 12.658], [0.366, 0.911, 16.168], [7.47, 4.355, 11.392], [9.215, 6.883, 22.054], [8.215, 6.662, 14.111], [7.465, 9.636, 23.828], [5.718, 8.347, 23.448], [3.883, 3.45, 19.617], [2.219, 4.363, 21.864], [2.215, 8.89, 17.975], [3.969, 1.953, 23.887], [6.246, 3.695, 18.402], [3.123, 0.841, 15.639], [2.976, 1.696, 12.493], [9.221, 3.104, 23.452], [0.467, 0.519, 22.354], [5.723, 4.355, 21.868], [0.471, 1.953, 23.881], [8.922, 2.678, 15.067], [9.291, 6.448, 18.252], [3.945, 0.967, 20.313], [9.216, 8.348, 23.447], [9.12, 7.663, 19.892], [3.962, 9.637, 23.822], [7.466, 7.196, 23.875], [5.854, 6.527, 18.259], [1.617, 8.697, 14.703], [4.647, 9.052, 18.919], [7.55, 6.125, 20.264], [7.467, 5.764, 22.348], [3.982, 10.23, 17.415], [7.488, 8.698, 19.848], [9.255, 1.377, 18.335], [5.725, 7.783, 19.871], [3.891, 6.591, 20.192], [2.058, 7.461, 19.722], [3.964, 7.198, 23.874], [3.967, 4.393, 23.82], [0.25, 4.957, 18.315], [2.34, 2.264, 20.019], [0.462, 9.638, 23.819], [3.965, 5.766, 22.348], [7.511, 5.365, 18.278], [2.3, 1.292, 18.174], [7.471, 1.951, 23.889], [3.968, 0.519, 22.36], [0.469, 4.394, 23.816], [1.954, 2.221, 16.403], [5.721, 9.606, 21.87], [2.218, 6.886, 22.05], [5.721, 3.101, 23.455], [2.22, 1.633, 22.066], [9.226, 9.077, 17.692], [5.717, 6.88, 22.058], [0.517, 6.155, 20.231], [2.214, 9.609, 21.864], [9.219, 4.358, 21.865], [2.22, 3.105, 23.45], [5.72, 1.63, 22.073], [9.468, 0.827, 14.601], [0.492, 1.034, 20.291], [9.218, 1.634, 22.068], [7.468, 0.516, 22.361], [0.777, 3.467, 19.549], [0.319, 6.522, 15.46], [3.369, 3.575, 16.761], [2.216, 8.35, 23.444], [9.239, 9.197, 15.017], [5.549, 2.112, 19.626], [0.466, 5.768, 22.342], [7.472, 4.392, 23.823], [9.211, 9.609, 21.868], [9.359, 2.396, 20.005], [10.456, 7.847, 14.006], [0.467, 7.198, 23.87], [7.174, 5.893, 11.86], [7.439, 1.718, 20.281], [2.33, 7.427, 16.217], [8.912, 8.24, 12.192], [9.955, 10.059, 11.519], [7.783, 2.408, 16.994], [7.895, 0.384, 16.092], [8.376, 0.896, 12.818], [2.67, 10.268, 13.465], [6.38, 8.203, 12.805], [5.683, 7.508, 15.189], [9.42, 4.843, 14.95], [7.822, 4.745, 16.404], [8.899, 3.92, 18.776], [4.182, 5.001, 17.922], [0.52, 3.913, 16.634], [5.451, 1.1, 17.927], [0.379, 8.688, 19.839], [1.111, 8.588, 12.196], [0.353, 10.323, 18.237], [7.095, 8.284, 16.448]]}, "structure_after_r2SCAN": {"cell_angstrom": [10.5, 10.5, 29.0], "elements": "O O Si O Si O O O O O Si Si O O O O O O O Si O O Si O O O O O Si O O O O Si O Si O Si O O Si O O O Si O O O Si O Si Si Si Si Si O O O O O O O O O Si Si Si Si O Si O Si O O O Hf O O O O O O O Hf Hf O O O O O Hf Hf O O O O O O Hf Hf O O Hf O Hf O O Hf Hf O Hf Hf O O Hf O Hf O O Hf O O O O O O Hf O Hf O O Hf O O O Hf O Hf Hf O O Hf Hf O O O Ho O Ho Ho O O Ho O Ho Ho O O Ce O O O O Ce O", "tags": "111011001000011111000100110010101011101010011011010000000011000001111111212212121112222111212211112111111221122112221222212122221122111211222112111111111111111111111", "positions_angstrom": [[3.507, 3.929, 11.135], [10.275, 4.29, 9.359], [1.242, 0.831, 9.118], [2.556, 7.418, 8.581], [6.982, 1.373, 11.778], [4.566, 8.833, 15.326], [2.048, 0.667, 7.754], [3.734, 3.728, 5.82], [10.241, 1.236, 8.737], [0.396, 8.59, 7.536], [4.088, 7.032, 8.23], [5.14, 9.681, 6.701], [4.251, 5.845, 7.143], [6.78, 2.987, 12.183], [0.423, 0.408, 12.503], [8.944, 4.437, 11.741], [0.447, 7.238, 9.929], [2.551, 6.403, 11.417], [7.866, 5.01, 7.431], [4.957, 4.532, 6.504], [5.914, 10.472, 7.903], [8.437, 10.252, 9.164], [1.022, 4.642, 8.394], [4.654, 8.32, 7.44], [7.088, 1.382, 10.185], [6.196, 9.078, 10.103], [7.579, 8.41, 7.732], [7.849, 2.363, 8.17], [8.424, 9.622, 15.942], [9.134, 9.117, 5.659], [0.888, 3.643, 11.658], [1.551, 3.405, 7.482], [7.125, 4.266, 9.812], [1.189, 8.236, 8.884], [5.729, 0.392, 12.13], [1.044, 6.99, 11.452], [4.449, 6.12, 15.236], [7.139, 3.821, 8.25], [2.44, 6.264, 17.31], [9.204, 5.132, 5.288], [2.312, 2.829, 11.518], [6.347, 9.361, 5.626], [3.873, 10.435, 6.028], [2.284, 5.005, 9.253], [5.474, 9.346, 11.6], [7.524, 7.031, 5.545], [3.914, 9.182, 11.79], [2.033, 1.719, 10.278], [2.306, 0.413, 6.17], [1.191, 9.721, 9.671], [7.704, 5.474, 5.882], [7.001, 9.549, 8.726], [0.225, 5.644, 5.676], [2.143, 3.384, 5.94], [7.676, 8.526, 6.106], [5.615, 3.677, 7.721], [6.231, 4.824, 5.476], [2.024, 1.841, 5.437], [4.512, 6.259, 9.654], [9.326, 2.2, 10.642], [0.423, 7.21, 5.22], [0.58, 5.734, 7.269], [1.295, 9.807, 5.504], [1.266, 4.502, 5.111], [0.193, 8.676, 5.944], [3.318, 5.396, 10.411], [10.017, 3.63, 10.814], [8.572, 1.462, 9.316], [0.2, 6.179, 12.542], [7.59, 7.213, 12.346], [0.792, 1.024, 15.196], [7.317, 4.328, 11.405], [9.607, 7.098, 21.124], [8.248, 6.894, 13.802], [7.858, 9.851, 22.898], [6.11, 8.562, 22.518], [4.291, 3.595, 18.79], [2.612, 4.578, 20.935], [2.606, 9.005, 17.2], [4.361, 2.168, 22.957], [6.617, 3.864, 17.604], [3.529, 0.648, 14.911], [2.56, 2.199, 13.004], [9.614, 3.32, 22.523], [0.859, 0.734, 21.424], [6.115, 4.57, 20.938], [0.863, 2.168, 22.952], [9.121, 2.746, 14.244], [9.602, 6.654, 17.388], [4.318, 1.114, 19.379], [9.608, 8.563, 22.517], [9.539, 7.928, 18.984], [4.355, 9.852, 22.892], [7.859, 7.411, 22.945], [6.216, 6.664, 17.218], [1.558, 8.88, 14.462], [4.921, 9.157, 18.224], [7.857, 6.29, 19.356], [7.859, 5.979, 21.418], [4.399, 10.351, 16.665], [7.826, 8.84, 19.105], [9.774, 1.611, 17.395], [6.12, 7.882, 18.98], [4.305, 6.657, 19.292], [2.458, 7.637, 18.892], [4.356, 7.413, 22.944], [4.359, 4.608, 22.89], [0.629, 5.192, 17.199], [2.703, 2.406, 19.024], [0.855, 9.854, 22.889], [4.358, 5.982, 21.418], [7.897, 5.523, 17.464], [2.68, 1.426, 17.213], [7.863, 2.166, 22.959], [4.36, 0.734, 21.43], [0.861, 4.609, 22.886], [2.433, 2.334, 15.146], [6.113, 9.821, 20.94], [2.61, 7.101, 21.12], [6.114, 3.317, 22.525], [2.612, 1.849, 21.136], [9.519, 9.314, 17.111], [6.109, 7.095, 21.128], [0.871, 6.386, 19.306], [2.607, 9.824, 20.934], [9.612, 4.574, 20.935], [2.612, 3.32, 22.52], [6.112, 1.845, 21.143], [9.654, 0.904, 13.966], [0.914, 1.234, 19.362], [9.61, 1.849, 21.139], [7.861, 0.732, 21.431], [1.24, 3.698, 18.484], [0.543, 6.478, 15.205], [3.801, 3.527, 15.884], [2.608, 8.565, 22.514], [9.278, 9.303, 14.537], [5.944, 2.262, 18.795], [0.858, 5.984, 21.413], [7.864, 4.607, 22.893], [9.603, 9.824, 20.938], [9.832, 2.604, 19.063], [10.465, 7.823, 13.912], [0.86, 7.413, 22.94], [6.829, 5.799, 11.894], [7.889, 1.917, 19.316], [2.803, 7.541, 15.532], [8.68, 7.996, 11.483], [9.754, 9.786, 11.12], [8.091, 2.649, 16.285], [8.179, 0.656, 15.507], [8.266, 0.571, 12.412], [2.512, 10.287, 13.084], [6.285, 8.233, 12.605], [6.13, 7.448, 14.968], [9.764, 4.767, 14.113], [8.172, 4.853, 15.576], [9.325, 4.102, 17.835], [4.516, 5.026, 17.108], [0.909, 3.931, 15.608], [5.865, 1.262, 17.095], [0.809, 8.911, 18.98], [0.929, 8.48, 12.079], [0.85, 10.51, 17.302], [7.122, 8.814, 16.174]]}, "notes_on_the_results": {"known_limit": "Where our DFT code holds a lanthanide's 4f shell in the core, it uses pslibrary's PAW files with an added f projector. That projector was set by agreement with VASP, so a repeat in VASP isn't wholly independent. "}, "run_times": ["melt and quench of 2 cells with the learned potential PET-MAD, 64 runs (165 atoms): 2,097 to 5,542 s each on 4 vCPUs (AMD EPYC, Intel Xeon).", "r²SCAN relaxation in our DFT code, 128 runs (165 atoms): 341 to 6,477 s each on 16 vCPUs (AMD EPYC, Intel Xeon).", "HSE06 single point in our DFT code, 4 runs (165 atoms): 601 to 777 s each on 16 vCPUs (AMD EPYC)."]}